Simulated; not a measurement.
{"formula": "CaHfSi2O7", "space_group": "C2", "property": "surface energy and band edges", "of": {"face": "(1 3 2)", "terminations": ["2 O (out of 3 O), with CaO at 1.14 Å beneath it as cut", "O, with O at 0.11 Å, O (out of 3 O) at 1.05 Å and O at 1.15 Å beneath it as cut"]}, "method": {"name": "r²SCAN on a slab", "program": "dft"}, "notes": ["The cut isn't flat, but goes round some atoms.", "The slab's two sides differ, so its energy and stress are their means, and any pair of numbers is in the order of the terminations.", "The slab is bare and stoichiometric. A learned potential (PET-OMat) chose its cut and starting positions, from which r²SCAN relaxed it, with its middle held.", "The values leave out spin–orbit coupling.", "The remaining notes are on the crystal's structure and ground state.", "The gap in r²SCAN is typically 20 to 30% too narrow, by our tests."], "caution": "Some of these results are doubtful; see the notes after them.", "values": {"mean_surface_energy_J_per_m2": null, "ionisation_energy_eV": null, "electron_affinity_eV": null}, "structure": {"cell": {"a": 6.847, "b": 8.626, "c": 4.679, "beta": 101.55}, "sites": [["Ca", "2a", 0, 0, 0], ["Hf", "2a", 0, 0.6081, 0], ["Si", "4c", 0.2127, 0.2841, 0.4188], ["O", "2b", 0, 0.2288, 0.5], ["O", "4c", 0.1249, 0.7915, 0.2793], ["O", "4c", 0.1874, 0.4464, 0.2377], ["O", "4c", 0.2336, 0.6452, 0.7883]], "relaxed_in": "r²SCAN", "starting_structure": "a calculated one from the Open Quantum Materials Database", "slab": {"atoms": 110, "thickness_A": 16.7, "surface_cell": {"a": 7.66, "b": 11.14, "gamma": 72.1}}}, "ground_state": {"method": "r²SCAN", "program": "dft", "energy_above_hull_meV_per_atom": 1, "magnetic_order": "none"}, "notes_on_the_results": {"notes": ["More than 3.5 Å below the face, neighbouring atoms move 0.7 Å against each other as the slab relaxes, so it may no longer be a piece of this crystal. So its figures are unreliable, and none is given as a value.", "The cut breaks 7.4 Ca–O (2.27 to 2.64 Å) and 7.4 Hf–O (2.06 to 2.12 Å) bonds per nm², besides 2.5 Ca–O (3.06 Å) contacts, for the two new faces together."], "on_the_method": {"known_error": "None applies, since it gives no value."}}, "run_times": {"this_property": ["The learned potential PET-OMat, first guess at the structure, which DFT may not use (11 atoms): 12 s on 4 vCPUs (AMD EPYC).", "The learned potential PET-OMat, screening and relaxations of candidate slabs, 6 runs (at most 128 atoms): from 1.7 min (1 face) to 13 min (13 faces) on 16 vCPUs (AMD EPYC), summing to 26 min.", "r²SCAN single point, 20 runs: from 18 s (66 atoms, 4 k-points, cell with vacuum) to 5.7 min (110 atoms, 40 k-points, cell with vacuum) on 16 vCPUs (AMD EPYC), summing to 27 min.", "r²SCAN single point, 6 runs: from 10 s (11 atoms, 90 k-points) to 28 s (22 atoms, 60 k-points) on 4 vCPUs (AMD EPYC), summing to 99 s.", "r²SCAN relaxation in a fixed cell, 4 runs (6 k-points, cell with vacuum): from 40 s (66 atoms, 7 steps) to 1.8 min (110 atoms, 9 steps) on 16 vCPUs (AMD EPYC), summing to 5.2 min.", "r²SCAN single point with band energies, 2 runs (110 atoms, cell with vacuum): 1.9 min (9 k-points, bands at 16 k-points) and 2.5 min (6 k-points, bands at 17 k-points) on 16 vCPUs (AMD EPYC).", "r²SCAN single point with band energies, 2 runs (11 atoms, bands at 1 k-point): 8 s (48 k-points) and 8 s (54 k-points) on 4 vCPUs (AMD EPYC).", "HSE06 single point with band energies (11 atoms, 48 k-points, bands at 2 k-points): 14 s on 16 vCPUs (AMD EPYC).", "HSE06 single point (66 atoms, 4 k-points, cell with vacuum): 68 s on 16 vCPUs (AMD EPYC).", "Together these used 17 vCPU-hours.", "These runs were for 6 cuts of its faces together."]}}